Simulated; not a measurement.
{"formula": "La8Au2In", "space_group": "C2/m", "property": "optical response and colour of a metal", "method": {"name": "r²SCAN", "program": "dft", "known_error": "In our tests on 21 metals, its reflectance near 633 nm missed the measured one by 4 percentage points in the median, but by 19 to 28 in copper, TiN and AuAl₂, and in an earlier test by 38 in VN."}, "notes": ["The spectrum is that of independent particles, without local fields or spin–orbit coupling. The free electrons' damping isn't calculated, but taken as 0.1 eV. The transitions between bands are smeared by 0.1 eV, and their lifetimes, which would smooth peaks and dips, are left out.", "A reflectance is a flat surface's at normal incidence, and the colour is that of its mirror reflection in daylight. They and ε are means over polarisations. The film is free-standing and has that mean ε, and the sunlight is AM1.5G. The sphere is far smaller than the wavelength, and a value for a range is a mean over photon energy.", "r²SCAN misplaces the f levels of La, so the transitions from or to them are unreliable.", "The lowest plasmon is taken as the first energy at which ε₁ rises through zero with an ε₂ under 2, or under 5 if that zero is sharp. The strongest peak of energy loss can lie far higher. Over 8 eV ε₁ often grazes zero, so the plasmon can be many eV wide, and another zero could have counted. Its energy hasn't been tested against measurement."], "structure": {"cell": {"a": 18.339, "b": 5.113, "c": 8.262, "beta": 114.21}, "sites": [["La", "4i", 0.0875, 0, 0.4573], ["La", "4i", 0.1792, 0, 0.9744], ["La", "4i", 0.3148, 0, 0.7082], ["La", "4i", 0.4581, 0, 0.2388], ["Au", "4i", 0.3103, 0, 0.3399], ["In", "2a", 0, 0, 0]], "relaxed_in": "r²SCAN", "starting_structure": "a calculated one from the Alexandria database"}, "values": {"unscreened_plasma_energy_of_free_electrons_eV": 2.28, "least_unscreened_plasma_energy_over_polarisations_eV": 1.81, "polarisation_of_plasmon_and_onset": "in the direction in which the crystal conducts best", "lowest_plasmon_eV": 10.78, "interband_onset_eV": null, "reflectance_percent": {"450 nm": 61, "550 nm": 67, "633 nm": 66, "650 nm": 66}, "permittivity_at_633_nm": {"ε1": -11, "ε2": 23}, "interband_ε2": {"0.5 eV": 93, "0.75 eV": 60, "1 eV": 50, "1.25 eV": 42, "1.5 eV": 33, "2 eV": 22, "3 eV": 8.3, "5 eV": 5.8}, "plasmonic_quality_−ε1/ε2_at_633_nm": 0.48, "colour_CIELAB": {"L*": 85, "a*": -2, "b*": 4, "C*": 4}, "sunlight_absorbed_by_an_opaque_piece_percent": 34, "daylight_through_a_10_nm_film_percent": 23, "width_of_hyperbolic_range_eV": 0.0, "absorption_of_a_small_sphere_in_water_um2_per_um3": {"400 to 700 nm": 19, "700 to 1350 nm": 3.9}, "mean_interband_ε2_from_800_to_2500_nm": 52}, "ground_state": {"method": "r²SCAN", "program": "dft", "energy_above_hull_meV_per_atom": 28, "magnetic_order": "none"}, "notes_on_the_results": {"notes": ["The free electrons' plasma energy is 2.28 eV (2.5 along b, 2.4 at 41° from c and 1.8 at 16° from a). The plasmon is given for light polarised in the direction in which the crystal conducts best. That polarisation's ε₁ first rises through zero at 0.65 eV, but with an ε₂ of 61 that is too damped to count as a plasmon. The lowest zero that is sharp, or has little loss, is the plasmon at 10.78 eV.", "For light polarised in the direction in which the crystal conducts best, the ε₂ of the transitions between bands is already over 1 at 0.3 eV, the lowest energy that is looked at, so no onset is given. A clear window, in which it stays under 1 just above the plasmon, is looked for only where the plasmon lies under 5 eV.", "At 633 nm, depending on the polarisation, the reflectance runs from 64 to 68%, a contrast of 4 points.", "The absorption of a small sphere of it in water has no strong, clear peak between 0.5 and 5 eV, but rises to 82 μm² per μm³ by 5 eV. The sphere's plasmon needs ε₁ near −3.5 and a small ε₂.", "From 0.65 eV to 1.13 eV, ε₁ is negative for one polarisation and positive for another, and that is the widest of several such stretches. But to count as hyperbolic it has to be larger in size than ε₂ in both, and no such range is 0.05 eV wide. Within that stretch it comes nearest at 0.99 eV, where ε is −9.3 + 55i at 29° from c and 3.2 + 46i along b."]}, "run_times": {"this_property": ["r²SCAN single point with independent-particle optics (11 atoms, 200 k-points, 100-point k-mesh for the optics, 262 bands, k·p interpolation between the k-points): 88 s on 16 vCPUs (AMD EPYC)."]}}